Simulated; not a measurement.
{"formula": "Cu2ZnGeSe2S2", "space_group": "Fmm2", "property": "Seebeck coefficient against doping and temperature", "of": {"carriers": "holes"}, "method": {"name": "Boltzmann equation at a constant relaxation time, on HSE06's bands with spin–orbit coupling", "program": "The DFT code and BoltzTraP2 26.3.1", "known_error": "In our tests on 16 doped crystals with gaps under 1 eV in r²SCAN, it missed 66 measured coefficients by 20 μV/K in the median, and nine in ten by under 70. Our tests had bands that were fitted to HSE06's levels at fewer k-points."}, "notes": ["Each mass is that of one parabolic band with as many holes and the same conductivity or Seebeck coefficient.", "The values without an axis are for grains of all orientations side by side.", "While one sign of carrier conducts, the coefficient depends on how the relaxation time changes with energy, and not on its length. The second set of values has scattering in proportion to the density of states, which in doped crystals missed measurements by more, nearly always falling short, and sometimes had the wrong sign.", "Doping only moves the Fermi level in the static crystal's bands, which is crude at 10²¹ per cm³. Phonon drag and polarons are left out, and whether the crystal can be so doped or so heated isn't calculated.", "The remaining notes are on the crystal's structure and ground state.", "r²SCAN puts Cu's and Ag's filled d levels too high, so such a compound's gap is typically 0.6 to 1.1 eV too narrow, and can close."], "structure": {"cell": {"a": 7.619, "b": 7.723, "c": 10.919}, "sites": [["Cu", "8b", 0.25, 0.25, 0], ["Zn", "4a", 0, 0, 0.2289], ["Ge", "4a", 0, 0, 0.7338], ["Se", "8c", 0, 0.2466, 0.8647], ["S", "8d", 0.2404, 0, 0.6087]], "relaxed_in": "r²SCAN", "starting_structure": "a calculated one from the Materials Project"}, "values": {"net_doping_per_cm3": [1e+18, 1e+19, 1e+20, 1e+21], "seebeck_coefficient_microvolt_per_K": {"300 K": [454, 262, 108, 64], "600 K": [582, 386, 212, 117], "900 K": [673, 482, 296, 157]}, "seebeck_coefficient_with_scattering_by_density_of_states_microvolt_per_K": {"300 K": [384, 195, 50, 5], "600 K": [487, 291, 114, 25], "900 K": [514, 361, 174, 54]}, "seebeck_coefficient_by_axis_microvolt_per_K": {"a": {"300 K": [450, 258, 101, 60], "600 K": [568, 372, 197, 112], "900 K": [659, 465, 279, 148]}, "b": {"300 K": [473, 286, 159, 77], "600 K": [673, 477, 300, 142], "900 K": [745, 566, 372, 192]}, "c": {"300 K": [463, 271, 117, 62], "600 K": [594, 398, 222, 113], "900 K": [678, 488, 300, 152]}}, "conductivity_over_relaxation_time_1e18_per_ohm_m_s": {"300 K": [0.058, 0.56, 4.7, 32], "600 K": [0.045, 0.44, 4.1, 32], "900 K": [0.038, 0.37, 3.6, 30]}, "conductivity_over_relaxation_time_by_axis_1e18_per_ohm_m_s": {"a": {"300 K": [0.13, 1.2, 10, 54], "600 K": [0.093, 0.92, 8.1, 54], "900 K": [0.072, 0.72, 6.7, 52]}, "b": {"300 K": [0.0079, 0.077, 0.76, 16], "600 K": [0.0097, 0.098, 1.1, 16], "900 K": [0.013, 0.12, 1.3, 16]}, "c": {"300 K": [0.037, 0.37, 3.3, 26], "600 K": [0.032, 0.32, 3.0, 25], "900 K": [0.028, 0.28, 2.7, 23]}}, "undoped_seebeck_coefficient_microvolt_per_K": {"600 K": -488, "900 K": -320}, "undoped_seebeck_coefficient_with_scattering_by_density_of_states_microvolt_per_K": {"600 K": -912, "900 K": -604}, "undoped_seebeck_coefficient_by_axis_microvolt_per_K": {"a": {"600 K": -99, "900 K": -64}, "b": {"600 K": -932, "900 K": -616}, "c": {"600 K": -604, "900 K": -373}}, "undoped_conductivity_over_relaxation_time_1e18_per_ohm_m_s": {"600 K": 6.1e-05, "900 K": 0.0047}, "undoped_conductivity_over_relaxation_time_by_axis_1e18_per_ohm_m_s": {"a": {"600 K": 7.6e-05, "900 K": 0.0058}, "b": {"600 K": 5.2e-05, "900 K": 0.0043}, "c": {"600 K": 5.4e-05, "900 K": 0.0041}}, "undoped_carriers_of_each_sign_per_cm3": {"600 K": 340000000000000.0, "900 K": 3.4e+16}, "fermi_level_below_the_valence_band_top_eV": {"300 K": [-0.07, -0.01, 0.09, 0.28], "600 K": [-0.21, -0.09, 0.05, 0.26], "900 K": [-0.39, -0.21, -0.02, 0.22]}, "conductivity_mass_in_electron_masses": {"300 K": [0.49, 0.5, 0.6, 0.87], "600 K": [0.63, 0.63, 0.69, 0.89], "900 K": [0.75, 0.76, 0.79, 0.93]}, "seebeck_mass_in_electron_masses": {"300 K": [0.73, 0.75, 0.85, 2.2], "600 K": [0.99, 1.0, 1.1, 2.2], "900 K": [1.4, 1.4, 1.5, 2.2]}, "highest_power_factor_over_relaxation_time_1e10_W_per_m_K2_s": {"300 K": 13, "600 K": 43, "900 K": 74}, "doping_at_that_power_factor_per_cm3": {"300 K": 1e+21, "600 K": 1e+21, "900 K": 1e+21}, "seebeck_coefficient_at_that_power_factor_microvolt_per_K": {"300 K": 64, "600 K": 117, "900 K": 157}, "with_a_coefficient_of_at_least_100_microvolt_per_K": {"highest_power_factor_over_relaxation_time_1e10_W_per_m_K2_s": {"300 K": 5.5}, "doping_at_that_power_factor_per_cm3": {"300 K": 7e+19}, "seebeck_coefficient_at_that_power_factor_microvolt_per_K": {"300 K": 130}}, "gap_of_these_bands_eV": 1.13}, "ground_state": {"method": "r²SCAN", "program": "dft", "energy_above_hull_meV_per_atom": 16, "magnetic_order": "none"}, "notes_on_the_results": {"notes": ["HSE06's levels were calculated at every k-point. A rough fit to them, from r²SCAN's bands, served only to choose the first of those k-points.", "The bands have a gap of 1.13 eV, against a gap of 0.40 eV in r²SCAN with spin–orbit coupling.", "Within 0.3 eV of their top, the valence bands have maxima at Γ (one valley), at Γ (one valley, 0.17 eV lower) and at the zone-boundary point k = (1, 0, 0) (one valley, 0.29 eV lower). Here k is in the reciprocal axes of the conventional cell. Valleys with a barrier of under 15 meV between them count as one. Where two bands cross, the interpolation can make the crossing look like a valley.", "The sums count the calculated bands' states within 1.2 eV of the band edges, with BoltzTraP2's limit on the Fermi function's argument (fd._FD_XMAX) set to 60. For the second set, our script finds the mean squared velocity at each energy in bins of 0.005 meV, on up to eight randomly shifted k-meshes.", "BoltzTraP2 interpolated the bands from 318 k-points that symmetry leaves distinct, and misses further points near the edges by about 1 meV. As a check, the sums were repeated with those further points in the interpolation, with other random shifts. That changes the given tables of Seebeck coefficients and conductivities by 1% or less, with a coefficient's size taken as at least 86 μV/K and at most 500.", "At 900 K and light doping, the undoped crystal's own electrons and holes shrink the second set's values. Those values then hang on the gap.", "The undoped values hang on the gap, and the coefficient above all on the assumption that electrons and holes have the same relaxation time. At 600 and 900 K they hold only for a perfect crystal, since a real one's defects can outnumber so few carriers. At 300 K so few carriers cross the gap that they aren't given.", "The highest power factor is sought among the dopings of 10¹⁷ to 10²¹ per cm³ that give the coefficient the carriers' own sign, and leave the Fermi level within 0.5 eV of the gap. At 300, 600 and 900 K it is still rising at one of those limits. At 300 K its coefficient is under 100 μV/K in size, so the carriers' own conduction of heat would leave a poor thermoelectric.", "The remaining notes are on the crystal's structure and ground state.", "Another structure of this formula, one from the Materials Project in space group Pmn2_1, lies 9 meV per atom below the crystal."]}, "run_times": {"this_property": ["r²SCAN+SOC single point with band energies, 8 runs (8 atoms, 128 k-points): from 13 s (bands at 4 k-points) to 35 s (bands at 123 k-points) on 16 vCPUs (AMD EPYC), summing to 2.8 min.", "Gaussian-process model of a hybrid's correction to the bands, 4 runs: 2 s each on 4 vCPUs (Intel Xeon), summing to 8 s.", "HSE06+SOC single point with band energies, 3 runs (8 atoms, 3×3×3 k-mesh, light settings): from 62 s (bands at 13 k-points) to 1.7 min (bands at 18 k-points) on 16 vCPUs (AMD EPYC), summing to 4.0 min.", "HSE06+SOC single point with band energies, 4 runs (8 atoms, 3×3×3 k-mesh, light settings): from 96 s (bands at 5 k-points) to 39 min (bands at 119 k-points) on 16 vCPUs (Intel Xeon), summing to 71 min.", "BoltzTraP2, band interpolation and Boltzmann transport, 2 runs (8 atoms, 8 bands): 35 s (318 irreducible k-points) and 46 s (354 irreducible k-points) on 4 vCPUs (Intel Xeon).", "BoltzTraP2, band interpolation and search for valleys (8 atoms, 8 bands, 318 irreducible k-points): 20 s on 4 vCPUs (Intel Xeon).", "Together these used 21 vCPU-hours."]}}